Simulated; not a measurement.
{"formula": "Cu2ZnIrO6", "space_group": "R3", "property": "dielectric response", "method": {"name": "PBEsol+U (U = 7 eV on Cu and 2.5 eV on Ir) perturbation theory, at 0 K", "program": "dft", "known_error": "In our tests of PBEsol on magnetic insulators, nearly all with a U, the electronic permittivity was typically 17% above the measured one (17 crystals, whose mean errors ran from 5 to 40%), and the static one typically 15% off, mostly too high, and at worst by about 43% (19, many measured at room temperature), but no tested crystal had a moment on a 4d or 5d metal."}, "notes": ["HSE06, or a U, can also open a gap in a crystal that is really a metal, and an insulator's response then doesn't apply to it.", "The remaining notes are on the crystal's structure and ground state.", "r²SCAN binds monovalent Cu in oxides too weakly against divalent Cu and the metal, by about 0.1 eV for each Cu atom in our test against measurement. So it makes Cu₂O unstable against CuO and Cu, though the real one is stable.", "Without a U, r²SCAN can turn an insulating oxide or halide with moments into a metal.", "The magnetic orders were compared without spin–orbit coupling, which is strong on Ir, and can change which is lowest.", "r²SCAN can give a metal moments that are too large, or that the real one lacks, and can choose the wrong order."], "caution": "Some of these results are doubtful; see the notes after them.", "values": {"static_permittivity": null, "electronic_permittivity": null, "ionic_permittivity": null, "refractive_index": null, "principal_refractive_indices": null, "birefringence": null, "reflectance_below_the_gap": null, "electronic_polarisability_Å3_per_formula_unit": null, "static_permittivity_tensor": null, "electronic_permittivity_tensor": null, "born_charges_e": null, "infrared_active_frequencies_cm-1": null, "permittivity_that_each_adds": null, "other_optical_frequencies_cm-1": null, "highest_polar_longitudinal_frequency_cm-1": null}, "structure": {"cell": {"a": 5.074, "c": 13.63}, "sites": [["Cu", "3a", 0, 0, 0], ["Cu", "3a", 0, 0, 0.4859], ["Zn", "3a", 0, 0, 0.2086], ["Ir", "3a", 0, 0, 0.6882], ["O", "9b", 0.0153, 0.7073, 0.5958], ["O", "9b", 0.0241, 0.3474, 0.7574]], "relaxed_in": "r²SCAN", "starting_structure": "a calculated one from the Alexandria database"}, "ground_state": {"method": "r²SCAN", "program": "dft", "energy_above_hull_meV_per_atom": 80, "magnetic_order": "ferrimagnetic"}, "notes_on_the_results": {"notes": ["Those differ slightly, which adds to the error of any difference between the runs, and can by itself fail a check.", "No permittivity is given. In r²SCAN the gap is under 0.3 eV, so the crystal was relaxed again in PBEsol+U, with a U of 7 eV on Cu and 2.5 eV on Ir. These results are for that crystal, and the structure that is given is the one from which it began. The new cell is 4.5% larger, with the space group P1. Any axes, sites and symmetries in these results are that group's. In PBEsol+U the crystal has no gap, so it screens a steady field completely.", "The crystal has no gap in r²SCAN, and a separate run found one of 0.67 eV in HSE06. That gap is without spin–orbit coupling, which could narrow or close it."]}, "run_times": {"this_property": ["PBEsol+U single point, 2 runs (10 atoms, 98 k-points, spin-polarised): 34 to 35 s each on 4 vCPUs (Intel Xeon).", "PBEsol+U search for the lowest filling of the orbitals, 3 runs (10 atoms, 3×3×3 k-mesh, spin-polarised, light settings): 17 s to 2.3 min each on 4 vCPUs (Intel Xeon), summing to 4.9 min.", "PBEsol+U single point, 15 runs (10 atoms, spin-polarised): from 16 s (48 k-points, light settings) to 73 s (98 k-points) on 4 vCPUs (Intel Xeon), summing to 11 min.", "PBEsol+U single point (10 atoms, 900 k-points, spin-polarised): 63 s on 16 vCPUs (Intel Xeon).", "PBEsol+U relaxation, 4 runs (10 atoms, spin-polarised): from 17 s (392 k-points, 2 steps) to 2.4 min (392 k-points, 14 steps) on 16 vCPUs, summing to 4.2 min.", "PBEsol+U single point with band energies, 5 runs (10 atoms, 900 k-points, spin-polarised): from 41 s to 56 s (both of those: bands at 30 k-points) on 16 vCPUs, summing to 4.1 min.", "Together these used 3.6 vCPU-hours."]}}